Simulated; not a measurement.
{"formula": "ZnNi2O3(O2)", "space_group": "Pmmn", "property": "phonon spectrum", "method": {"name": "harmonic phonons by finite displacements in r²SCAN+U+rVV10", "program": "Our DFT code for the forces and phonopy 4.13 for the interpolation, with our own scripts for the force constants and sums", "known_error": "In our tests of r²SCAN, 11 of 136 crystals with a measured structure had an imaginary mode, and in 7 crystals whose lowest mode was at 20i to 73i cm⁻¹, VASP's lay within 9 cm⁻¹ of it."}, "notes": ["The force constants are from frozen waves at 8 distinct wavevectors, on a superlattice that is at least 7 Å across.", "The electrons are smeared by 0.15 eV, which weakens any anomaly that comes from the Fermi surface.", "The zone's boundary is listed only where a wave doubles the cell.", "r²SCAN can invent an imaginary mode in a magnetic metal: in our test it gave a stable ferromagnet (hcp Co) a large one, in two programs.", "The k-points can move a metal's low modes far: in our tests a denser mesh raised one by half in one metal, and made a large imaginary one real in another.", "The spectrum is that of this magnetic state, and weak moments that the real metal lacks could hide an instability.", "The dispersion's lines are in the reciprocal axes of the conventional cell, and run from Γ up to the wave that doubles the primitive cell. A point with * is interpolated, which is least sure for the lowest branches, and can make a real mode imaginary. On a superlattice under 10 Å across, a low mode with * can be off by half or more, as one was in our test of HfVGe.", "A negative frequency is an imaginary one.", "Wavevectors q are in the reciprocal axes of the conventional cell.", "The remaining notes are on the crystal's structure and ground state.", "r²SCAN+U+rVV10 can choose the wrong magnetic order, or give one to a crystal that really has none."], "caution": "Some of these results are doubtful; see the notes after them.", "values": {"has_imaginary_modes": true, "most_imaginary_frequency_cm-1": -334, "most_imaginary_at": "q = (1/2, 1/2, 0)", "highest_frequency_cm-1": 1173, "optical_frequencies_at_gamma_cm-1": [29, 32, 46, 74, 103, 105, 116, 121, 145, 145, 162, 188, 196, 200, 204, 218, 229, 244, 247, 250, 266, 282, 288, 297, 302, 347, 362, 405, 423, 456, 473, 480, 486, 524, 527, 535, 565, 566, 566, 580, 589, 672, 675, 1173, 1173], "frequencies_at_zone_boundary_cm-1": {"q = (1/2, 1/2, 0)": [-334, -334, -77, -77, -54, -54, 110, 110, 126, 126, 139, 139, 147, 147, 168, 168, 208, 208, 220, 220, 227, 227, 258, 258, 274, 274, 332, 332, 344, 344, 354, 354, 386, 386, 425, 425, 451, 451, 479, 479, 504, 504, 510, 510, 650, 650, 1165, 1165], "q = (1/2, 1/2, 1/2)": [-323, -323, -131, -131, -34, -34, 95, 95, 100, 100, 145, 145, 154, 154, 201, 201, 204, 204, 224, 224, 231, 231, 262, 262, 272, 272, 328, 328, 343, 343, 353, 353, 369, 369, 426, 426, 454, 454, 483, 483, 504, 504, 509, 509, 649, 649, 1165, 1165], "q = (1/2, 0, 0)": [-266, -266, -183, -183, -50, -50, 96, 96, 124, 124, 139, 139, 144, 144, 185, 185, 197, 197, 221, 221, 239, 239, 240, 240, 297, 297, 309, 309, 347, 347, 362, 362, 376, 376, 436, 436, 460, 460, 468, 468, 483, 483, 530, 530, 649, 649, 1165, 1165], "q = (1/2, 0, 1/2)": [-253, -253, -222, -222, -25, -25, 86, 86, 99, 99, 137, 137, 188, 188, 190, 190, 204, 204, 212, 212, 239, 239, 241, 241, 296, 296, 305, 305, 346, 346, 360, 360, 368, 368, 437, 437, 460, 460, 467, 467, 488, 488, 529, 529, 648, 648, 1165, 1165], "q = (0, 0, 1/2)": [-59, 12, 15, 41, 60, 76, 104, 104, 107, 116, 121, 147, 152, 160, 186, 192, 197, 203, 227, 231, 243, 246, 251, 261, 281, 291, 302, 305, 356, 370, 385, 423, 439, 458, 485, 500, 520, 531, 532, 566, 566, 566, 580, 589, 672, 675, 1171, 1172], "q = (0, 1/2, 1/2)": [-38, -38, 49, 49, 76, 76, 83, 83, 114, 114, 141, 141, 155, 155, 191, 191, 192, 192, 242, 242, 244, 244, 245, 245, 282, 282, 310, 310, 368, 368, 407, 407, 440, 440, 487, 487, 521, 521, 560, 560, 566, 566, 585, 585, 674, 674, 1172, 1172], "q = (0, 1/2, 0)": [19, 19, 30, 30, 59, 59, 74, 74, 109, 109, 138, 138, 149, 149, 194, 194, 195, 195, 238, 238, 241, 241, 246, 246, 282, 282, 310, 310, 357, 357, 424, 424, 442, 442, 485, 485, 519, 519, 561, 561, 566, 566, 585, 585, 674, 674, 1173, 1173]}, "dispersion_cm-1": {"(ζ, 0, 0)": {"ζ = 0": [0, 0, 0, 29, 32, 46, 74, 103, 105, 116, 121, 145, 145, 162, 188, 196, 200, 204, 218, 229, 244, 247, 250, 266, 282, 288, 297, 302, 347, 362, 405, 423, 456, 473, 480, 486, 524, 527, 535, 565, 565, 566, 580, 589, 672, 675, 1173, 1173], "ζ = 1/4*": [-139, -133, -108, -74, 56, 84, 87, 114, 118, 122, 138, 147, 151, 165, 183, 187, 200, 207, 217, 241, 248, 249, 257, 267, 269, 274, 281, 283, 334, 344, 361, 391, 401, 420, 480, 481, 481, 495, 516, 518, 520, 522, 538, 552, 660, 665, 1169, 1169], "ζ = 1/2": [-266, -266, -183, -183, -50, -50, 96, 96, 124, 124, 139, 139, 144, 144, 185, 185, 197, 197, 221, 221, 239, 239, 240, 240, 297, 297, 309, 309, 347, 347, 362, 362, 376, 376, 436, 436, 460, 460, 468, 468, 483, 483, 530, 530, 649, 649, 1165, 1165]}, "(0, ζ, 0)": {"ζ = 0": [0, 0, 0, 29, 32, 46, 74, 103, 105, 116, 121, 145, 145, 162, 188, 196, 200, 204, 218, 229, 244, 247, 250, 266, 282, 288, 297, 302, 347, 362, 405, 423, 456, 473, 480, 486, 524, 527, 535, 565, 565, 566, 580, 589, 672, 675, 1173, 1173], "ζ = 1/4*": [8, 27, 29, 30, 34, 45, 85, 87, 95, 121, 128, 143, 146, 157, 190, 195, 198, 199, 227, 232, 245, 247, 247, 254, 279, 289, 302, 308, 351, 361, 410, 427, 443, 465, 484, 486, 514, 525, 550, 564, 566, 566, 582, 588, 673, 675, 1173, 1173], "ζ = 1/2": [19, 19, 30, 30, 59, 59, 74, 74, 109, 109, 138, 138, 149, 149, 194, 194, 195, 195, 238, 238, 241, 241, 246, 246, 282, 282, 310, 310, 357, 357, 424, 424, 442, 442, 485, 485, 519, 519, 561, 561, 566, 566, 585, 585, 674, 674, 1173, 1173]}, "(0, 0, ζ)": {"ζ = 0": [0, 0, 0, 29, 32, 46, 74, 103, 105, 116, 121, 145, 145, 162, 188, 196, 200, 204, 218, 229, 244, 247, 250, 266, 282, 288, 297, 302, 347, 362, 405, 423, 456, 473, 480, 486, 524, 527, 535, 565, 565, 566, 580, 589, 672, 675, 1173, 1173], "ζ = 1/4*": [-49, 11, 24, 42, 44, 63, 89, 104, 105, 119, 119, 146, 148, 161, 187, 194, 198, 204, 222, 230, 243, 247, 250, 263, 281, 292, 299, 301, 350, 367, 396, 423, 448, 464, 482, 494, 522, 528, 534, 566, 566, 566, 580, 589, 672, 675, 1172, 1172], "ζ = 1/2": [-59, 12, 15, 41, 60, 76, 104, 104, 107, 116, 121, 147, 152, 160, 186, 192, 197, 203, 227, 231, 243, 246, 251, 261, 281, 291, 302, 305, 356, 370, 385, 423, 439, 458, 485, 500, 520, 531, 532, 566, 566, 566, 580, 589, 672, 675, 1171, 1172]}}, "density_of_states": {"bin_width_cm-1": 100, "percent_of_modes": [7, 19, 22, 12, 12, 12, 4, 0, 0, 0, 0, 4], "percent_imaginary": 8.3}, "mean_frequency_cm-1": null, "zero_point_energy_meV_per_atom": null, "vibrational_entropy_J_per_K_mol_atoms": null, "isochoric_heat_capacity_J_per_K_mol_atoms": null}, "structure": {"origin_choice": 2, "cell": {"a": 3.778, "b": 10.46, "c": 5.573}, "sites": [["Zn", "2a", 0.25, 0.25, 0.2717], ["Ni", "4e", 0.25, 0.5974, 0.9827], ["O", "2b", 0.25, 0.75, 0.788], ["O", "4e", 0.25, 0.0793, 0.0831], ["O", "4e", 0.25, 0.6869, 0.2949]], "relaxed_in": "r²SCAN+U+rVV10 (U = 2.4 eV on Ni)", "starting_structure": "a calculated one from the Alexandria database"}, "ground_state": {"method": "r²SCAN+U+rVV10", "program": "our DFT code", "energy_above_hull_meV_per_atom": 325, "magnetic_order": "antiferromagnetic", "kind_of_order_is_decided_in_this_method": false}, "notes_on_the_results": {"notes": ["The imaginary modes weren't calculated again with more k-points, although too few can make one where the bands are steep.", "There are imaginary modes at 6 of the 8 wavevectors that were calculated. The lowest calculated mode is 334i cm⁻¹ at q = (1/2, 1/2, 0). It has 72% of its kinetic energy on O and 28% on Ni. O moves furthest. So the crystal, as calculated, would distort at 0 K.", "The sums over the modes don't count as values, since they need every mode to be real. With every imaginary mode, which is 8.3% of all, taken as a real one of the same size, the sums over the zone give a mean frequency of 334 cm⁻¹, a zero-point energy of 62.1 meV per atom, and at 298 K an entropy of 23.0 and a heat capacity of 19.7 J/(K·mol of atoms). The lowest gap in the spectrum runs from 589 to 648 cm⁻¹.", "It's calculated as a metal, without LO–TO splitting, so if the real crystal has a gap, the top of each band of modes may be too low.", "The forces are those of its calculated antiferromagnetic order at 0 K.", "The remaining notes are on the crystal's structure and ground state.", "The magnetic order is undecided, since the lowest states are too close to rank with confidence.", "The crystal's O₂ or O₃ groups have unpaired electrons, which r²SCAN+U+rVV10 spreads into a band. The superoxides of K, Rb and Cs are really insulators (Kováčik et al., 2012, arXiv:1206.1423), and this crystal may well be one too."]}, "run_times": {"this_property": ["Our DFT code, r²SCAN+U+rVV10 single point, 67 runs (spin-polarised): from 32 s (32 atoms, 96 k-points) to 2.8 min (64 atoms, 48 k-points) on 16 vCPUs (AMD EPYC), summing to 1.8 h.", "phonopy, phonon spectrum and thermal properties from given force constants (16 atoms): 2 s on 4 vCPUs (AMD EPYC).", "phonopy, phonon density of states from given force constants (16 atoms): 2 s on 4 vCPUs (AMD EPYC).", "phonopy, phonon dispersion from given force constants (16 atoms): 2 s on 4 vCPUs (AMD EPYC).", "Together these used 29 vCPU-hours."]}}